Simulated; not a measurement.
{"formula": "Hf2Mn3Al", "space_group": "P6_3/mmc", "property": "electric field gradients and quadrupole couplings", "method": {"name": "r²SCAN", "program": "dft", "known_error": "In our tests on 74 crystals, none a known magnet or with a U, 83 quadrupole couplings lay typically 10% from the measured ones, but small ones can be far off, and in four salts with nearly degenerate d orbitals Fe's Mössbauer splittings were mostly 1.6 to 3 times too large."}, "notes": ["The gradients are for atoms at rest. Vzz is the tensor's principal value of largest size. A coupling is the size of eQVzz/h, for the isotope's tabulated quadrupole moment Q (Stone, IAEA, INDC(NDS)-0833, 2021).", "Spin–orbit coupling is left out, which can move the gradients at and beside Hf. In our tests it moved some heavy elements' by next to nothing, and Bi's in Bi₂Se₃ by over half.", "The remaining notes are on the crystal's structure and ground state.", "r²SCAN can give a metal moments that are too large, or that the real one lacks, and can choose the wrong order.", "r²SCAN's large moments on Mn made several metals' volumes over 5% too large in our tests."], "caution": "Some of these results are doubtful; see the notes after them.", "structure": {"cell": {"a": 5.18, "c": 8.391}, "sites": [["Hf", "4f", "1/3", "2/3", 0.067], ["Mn", "6h", 0.8281, 0.6562, 0.25], ["Al", "2a", 0, 0, 0]], "relaxed_in": "r²SCAN", "starting_structure": "a calculated one from the Open Quantum Materials Database"}, "values": {"sites": {"Hf": {"Vzz_1e21_V_per_m2": 2.55, "asymmetry": 0.55, "isotope": "177Hf", "quadrupole_coupling_size_MHz": 208, "highest_NQR_line_MHz": 43.1}, "Mn": {"Vzz_1e21_V_per_m2": 3.14, "asymmetry": 0.25, "isotope": "55Mn", "quadrupole_coupling_size_MHz": 25.1, "highest_NQR_line_MHz": 7.43}, "Al": {"Vzz_1e21_V_per_m2": -1.07, "asymmetry": 0.1, "Vzz_axis": "at 42° to its shortest bond (to Mn)", "isotope": "27Al", "quadrupole_coupling_size_MHz": 3.8, "highest_NQR_line_MHz": 1.14}}}, "ground_state": {"method": "r²SCAN", "program": "dft", "energy_above_hull_meV_per_atom": 2, "magnetic_order": "antiferromagnetic"}, "notes_on_the_results": {"notes": ["Among the atoms of Al, Vzz lies along 2 different directions.", "By Löwdin's projections, Al's p orbital along the axis of Vzz holds 0.99 electrons, and the two across it 0.95 each on average. These counts move charge from anions to cations, so they compare only between sites with like neighbours, and to about 0.03 electron. In our tests an imbalance of under 0.2 electron followed the gradient poorly.", "At Hf and Mn, a coarser mesh of k-points may change the gradient by up to a quarter, or by 0.04 × 10²¹ V/m² where it is small.", "The gradients are those of the magnetic state, whose order, uneven filling of the orbitals or slight distortion can give a site a gradient or an asymmetry that the structure's symmetry forbids. Where it makes a site's atoms differ, the largest is given. Vzz runs from −1.45 to +3.14 at Mn. An NQR line leaves out the hyperfine field of that order, which would split it.", "The remaining notes are on the crystal's structure and ground state.", "A non-collinear magnetic order, of which none was calculated, is likely to be lower.", "In its magnetic order, a distortion strains the crystal by up to 1.9% and shifts atoms by up to 0.03 Å, which is averaged out in the structure that is given."]}, "run_times": {"this_property": ["r²SCAN single point with electric field gradients, 2 runs (12 atoms, spin-polarised): 74 s (500 k-points) and 2.1 min (960 k-points) on 16 vCPUs (AMD EPYC).", "r²SCAN single point (12 atoms, 500 k-points, spin-polarised): 98 s on 16 vCPUs (AMD EPYC).", "Together these used 80 vCPU-minutes."]}}